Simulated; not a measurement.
{"formula": "Ca3AuAl3Si2", "space_group": "P-62m", "property": "surface energy and work function", "of": {"face": "(0 0 0 1)", "terminations": ["Al3Si2, with Ca3Au at 2.19 Å beneath it as cut", "Ca3Au, with Al3Si2 at 2.19 Å beneath it as cut"]}, "method": {"name": "r²SCAN on a slab", "program": "dft", "known_error": "In our r²SCAN tests, work functions were 0.2 eV too low on average and up to 0.7 (37 faces of 16 crystals), and five elements' mean surface energies within 21% of measurement; compounds' are untested."}, "notes": ["The surface stress is rough: in our test on one face of a metal, it went from 0.8 to 1.9 N/m with the mesh and the thickness.", "The cut breaks 21.6 Ca–Al (3.17 to 3.38 Å), 14.4 Ca–Si (3.01 Å) and 7.2 Au–Al (2.76 Å) bonds per nm², for the two new faces together.", "The slab's two sides differ, so its energy and stress are their means, and any pair of numbers is in the order of the terminations.", "The slab is bare and stoichiometric. A learned potential (PET-OMat) chose its cut and starting positions, from which r²SCAN relaxed it, with its middle held. A reconstruction may have been missed, and no other thickness was tried.", "The values leave out spin–orbit coupling."], "structure": {"cell": {"a": 6.934, "c": 4.382}, "sites": [["Ca", "3f", 0.4274, 0, 0], ["Au", "1a", 0, 0, 0], ["Al", "3g", 0.7585, 0, 0.5], ["Si", "2d", "1/3", "2/3", 0.5]], "relaxed_in": "r²SCAN", "starting_structure": "a calculated one from the Alexandria database", "slab": {"atoms": 27, "thickness_A": 13.1, "surface_cell": {"a": 6.93, "b": 6.93, "gamma": 120.0}}}, "values": {"mean_surface_energy_J_per_m2": 1.47, "work_function_eV": [5.03, 3.35], "mean_tensile_surface_stress_averaged_over_directions_N_per_m": 1.0, "outer_atoms_move_out_from_slab_middle_A": [{"Al": 0.01, "Si": 0.1}, {"Ca": 0.05, "Au": -0.34}]}, "ground_state": {"method": "r²SCAN", "program": "dft", "energy_above_hull_meV_per_atom": 0, "magnetic_order": "none"}, "run_times": {"this_property": ["The learned potential PET-OMat, first guess at the structure, which DFT may not use (9 atoms): 7 s on 4 vCPUs (AMD EPYC).", "The learned potential PET-OMat, screening and relaxations of candidate slabs, 4 runs (at most 112 atoms): from 22 s (1 face) to 4.7 min (11 faces) on 16 vCPUs (AMD EPYC), summing to 6.6 min.", "r²SCAN relaxation in a fixed cell, 4 runs (cell with vacuum): from 18 s (27 atoms, 36 k-points, 4 steps) to 84 s (54 atoms, 15 k-points, 5 steps) on 16 vCPUs (AMD EPYC), summing to 3.1 min.", "r²SCAN single point, 5 runs: from 18 s (27 atoms, 64 k-points, cell with vacuum) to 85 s (54 atoms, 35 k-points, cell with vacuum) on 16 vCPUs (AMD EPYC), summing to 4.0 min.", "r²SCAN single point, 3 runs (9 atoms): from 15 s (960 k-points) to 1.7 min (1,064 k-points) on 4 vCPUs (AMD EPYC), summing to 2.8 min.", "Together these used 3.9 vCPU-hours.", "These runs were for 4 cuts of its faces together."]}}